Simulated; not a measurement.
{"formula": "AgPaSe3", "space_group": "C2/m", "property": "spin–orbit splittings at the band edges", "method": {"name": "r²SCAN with spin–orbit coupling", "program": "dft", "known_error": "In our tests on 11 semiconductors with no atom heavier than tellurium, r²SCAN's split-off energies were typically 5% under the measured ones (in Carrier and Wei, arXiv:cond-mat/0403409), while its gaps are usually too narrow, and its spin splittings have had only one test against measurement (Sakano et al., arXiv:1205.3005)."}, "notes": ["The bands, and so the gap, were made self-consistent with spin–orbit coupling, with no atom moved.", "The crystal has an inversion, which with time reversal keeps every level twofold, so no band's spins are split.", "Coordinates of k are in the reciprocal axes of the conventional cell.", "The remaining notes are on the crystal's structure and ground state.", "Few compounds of Pa have been made, so a missing competing phase is likelier than usual.", "r²SCAN+rVV10 puts Cu's and Ag's filled d levels too high, so such a compound's gap is typically 0.6 to 1.1 eV too narrow, and can close.", "With spin–orbit coupling a gap in r²SCAN+rVV10 is usually too narrow, so it needn't be nearer the real one than the gap without."], "structure": {"cell": {"a": 7.198, "b": 12.333, "c": 6.592, "beta": 113.81}, "sites": [["Ag", "4g", 0, 0.1747, 0], ["Pa", "4h", 0, 0.3335, 0.5], ["Se", "4i", 0.2673, 0, 0.2381], ["Se", "8j", 0.2452, 0.3322, 0.2643]], "relaxed_in": "r²SCAN+rVV10", "starting_structure": "a calculated one from the Alexandria database"}, "values": {"r²SCAN_gap_without_the_coupling_eV": 1.1, "r²SCAN_gap_with_the_coupling_eV": 0.96, "valence_top_at": "Γ", "conduction_bottom_at": "near k = (0.17, 0.5, −0.25)", "valence_spin_splitting_meV": 0, "valence_spin_splitting_coefficient_α_eV_Å": 0, "conduction_spin_splitting_meV": 0, "conduction_spin_splitting_coefficient_α_eV_Å": 0}, "ground_state": {"method": "r²SCAN+rVV10", "program": "dft", "energy_above_hull_meV_per_atom": 36, "magnetic_order": "none"}, "notes_on_the_results": {"notes": ["Without the coupling, neither edge is a threefold level that lies clear of the other bands, so no split-off energy is given.", "The remaining notes are on the crystal's structure and ground state.", "The crystal lies 36 meV per atom above another structure of this formula, one from our own calculations in space group Cmcm."]}, "run_times": {"this_property": ["r²SCAN single point, 2 runs (10 atoms): 14 s (36 k-points) and 37 s (135 k-points) on 4 vCPUs (Intel Xeon).", "r²SCAN single point with band energies (10 atoms, 36 k-points, bands at 98 k-points): 12 s on 16 vCPUs (Intel Xeon).", "r²SCAN single point with band energies, 2 runs (10 atoms, 36 k-points): 22 s (bands at 17 k-points) and 24 s (bands at 22 k-points) on 4 vCPUs (Intel Xeon).", "r²SCAN+SOC single point with band energies (10 atoms, 36 k-points, with a search for the band edges over many further k-points): 19 s on 16 vCPUs (Intel Xeon).", "Together these used 15 vCPU-minutes."]}}